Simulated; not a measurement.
{"step": "SiCl2CH3* → CH3* + SiCl2*", "face": "IrSi(011)", "about": "Part of a network of reactions for the thermal atomic layer deposition of IrSi on itself. The slab was cut from the crystal at rev-vdW-DF2's lattice (a = 5.556, b = 3.295, c = 6.265 Å), and is 7.4 Å thick, with its lowest 50% of atoms held and Si outermost. In rev-vdW-DF2 it had the lowest surface energy, by only 1 to 3%, of 38 endings of 9 low-index faces that aren't polar, each in its smallest cell, at chemical potentials midway between those of the film's equilibria with its two neighbouring solids. In rev-vdW-DF2's tests of this slab with Cl, CO and an adatom, a finer k-mesh than the energies' moved an energy of adsorption by up to 0.03 eV (1.6%), and more held layers by 0.07 eV (4.1%), where the percentages are of those energies' mean size.", "method": "Plane-wave PAW DFT in our DFT code. rev-vdW-DF2 made the structures and vibrations, from starts that learned potentials proposed, and r²SCAN+rVV10, optB88-vdW and RPBE are single points on those structures. optB88-vdW is close kin to rev-vdW-DF2, so their agreement shows little, and RPBE has no dispersion, so it binds large fragments too weakly. A star marks what is adsorbed. Each fragment is alone in its cell on a clean face, where a film that grows is crowded and rough. Energies are electronic, with no zero-point energy unless they say so. The slab is Ir48Si48, with its lowest 48 atoms held, in a cell of 1.57 nm² by 25 Å, with a dipole correction. Its k-mesh is 2×2 shifted for structures and 2×2 shifted for energies, which are extrapolated from a Gaussian smearing of 0.2 eV. Each energy had a search for lower electronic states. rev-vdW-DF2's also tested for a magnet, and the other methods have spin only where it found one. Wavenumbers are with the slab held still, so by the reduced mass the stretch of a bond to one of its atoms is too low, by up to about half where that atom is much the lighter. Reactants and products are each at their lowest found, and apart, from runs that aren't among those timed here. Atoms count as bonded within 1.22 times the sum of their covalent radii plus 0.1 Å, and hollows of different stacking aren't told apart.", "search": "The learned potential PET-MAD began 18 scans and 40 guesses with the bonds half made, and refined the lowest, which it also tried at 24 other places. Another learned potential climbed from 32 copies of the lowest tops. DFT tried 3 of the lowest paths, and a lower one may exist. Moves between sites and conformers are taken to be faster than the step. One calculator jumped between all these structures, which is the likely cause of any warning on its trajectory's energy.", "known_errors": ["Against 15 barriers of small molecules on Ru, Rh, Ir and NiAl, derived from measurements (three are those of functionals that match molecular beams, one of them RPBE), the mean absolute error was 0.41 eV (46% of the mean size) in rev-vdW-DF2, 0.50 (55%) in r²SCAN+rVV10, 0.35 (39%) in optB88-vdW and 0.16 (18%) in RPBE. On average rev-vdW-DF2 put the 7 from the gas 0.56 eV (77%) too low, the 5 splittings on the surface 0.29 eV (31%) too low and the 3 recombinations 0.28 eV (22%) too high. In rev-vdW-DF2, 29 differences between them of over 0.2 eV (0.87 on average) were 58% off, and 86% had the right sign. So rev-vdW-DF2 missed our pass mark (0.2 eV and 25%, with differences under 50% off and 85% right in sign). RPBE met it. Trends between faces are barely tested. No measured case had a halogen, a precursor or a large ligand, or was on Mo or a silicide.", "A random 162 steps were searched again on PET-MAD alone, about three times as hard and from another seed. In rev-vdW-DF2 its top was over 0.1 eV lower (about 14% of a typical barrier) in 24, and that much higher in 11. Only 10 of the lower ones were converged saddles that lead to the products, and those were at most 0.5 eV lower.", "As a test of the program alone, VASP made r²SCAN+rVV10 single points on the same structures for 1099 steps of smaller fragments without spin. Its barriers differed from our DFT code's by a mean 0.004 eV (0.6% of their mean size), and by at most 0.03."], "outcome": "The top is a saddle that was converged on DFT's forces, with a negative curvature along its mode. DFT relaxations from its two sides gave the structures before and after it. Those could stop at 0.05 eV/Å, so either may be a shelf and no true minimum.", "top_above_the_reactants_eV": {"rev-vdW-DF2": 0.95, "r²SCAN+rVV10": 0.93, "optB88-vdW": 0.95, "RPBE": 0.94, "range": "0.02 eV, 2% of their mean size (0.02 eV without RPBE)"}, "reaction_energy_eV": {"rev-vdW-DF2": -0.4, "r²SCAN+rVV10": -0.47, "optB88-vdW": -0.4, "RPBE": -0.47, "range": "0.07 eV, 16% of their mean size (0.07 eV without RPBE)", "signs": "agree"}, "rates": {"about": "By transition-state theory, at kT/h over the highest in free energy of the top and the two sides, with no tunnelling, diffusion or count of equivalent paths. Where two fragments meet, a constant is per site, and is to be multiplied by both coverages. The adsorbate's atoms vibrate harmonically on a rigid slab, with imaginary modes and those under 50 cm⁻¹ raised to that, which understates the entropy of what is loosely bound.", "°C": [200, 300, 400], "forward": {"rev-vdW-DF2_zero_point_change_to_the_top_eV": -0.03, "rev-vdW-DF2_prefactor_over_the_top_at_300_°C_per_s": "3.2e+12", "log10_rate_constant_per_s": {"rev-vdW-DF2": [2.8, 4.5, 5.7], "r²SCAN+rVV10": [2.9, 4.6, 5.8], "optB88-vdW": [2.7, 4.4, 5.6], "RPBE": [2.9, 4.6, 5.8], "range": [0.2, 0.2, 0.2], "range_without_RPBE": [0.2, 0.2, 0.2]}}, "backward": {"rev-vdW-DF2_zero_point_change_to_the_top_eV": -0.02, "rev-vdW-DF2_prefactor_over_the_top_at_300_°C_per_s": "1.4e+12", "log10_rate_constant_per_s": {"rev-vdW-DF2": [-1.9, 0.5, 2.3], "r²SCAN+rVV10": [-2.6, 0.0, 1.8], "optB88-vdW": [-2.1, 0.4, 2.2], "RPBE": [-2.6, 0.0, 1.8], "range": [0.7, 0.5, 0.5], "range_without_RPBE": [0.7, 0.5, 0.5]}}}, "in_rev-vdW-DF2": {"apart": {"SiCl2CH3*": "Si to 1 Ir; Cl to 1 Si (×2)", "CH3*": "C to 1 Si", "SiCl2*": "Si to 2 Ir"}, "along_the_path": {"before": {"eV_against_the_top_on_the_structures_mesh": -0.85, "parting_C1–Si5_Å": 1.87, "bonded": "Si to 1 Ir; Cl to 1 Si"}, "top": {"eV_against_the_top_on_the_structures_mesh": 0.0, "parting_C1–Si5_Å": 2.28, "bonded": "C to 1 Si; Si to 1 Ir and 1 Si"}, "after": {"eV_against_the_top_on_the_structures_mesh": -1.15, "parting_C1–Si5_Å": 3.69, "bonded": "C to 1 Si; Si to 2 Ir"}}, "at_the_top": {"bonds_to_the_slab_Å": {"C1–Si(s)": [2.06], "Si5–Ir(s)": [2.26], "Si5–Si(s)": [2.63]}, "own_bonds_Å": {"C1–H2": 1.1, "C1–H3": 1.11, "C1–H4": 1.11, "C1–Si5": 2.28, "Si5–Cl6": 2.08, "Si5–Cl7": 2.1}, "bader_charge_e": 0.07, "bader_charges_e": {"C1": -0.8, "H2": 0.06, "H3": 0.07, "H4": 0.08, "Si5": 2.1, "Cl6": -0.72, "Cl7": -0.72}, "work_function_eV": {"clean": 4.95, "with_it": 4.69}, "d_band_centre_of_the_bonded_atoms_when_clean_eV": -2.08, "largest_move_of_a_slab_atom_Å": 0.22, "wavenumbers_cm-1": "145i 28 69 73 121 139 198 212 239 294 395 489 537 609 712 1214 1356 1382 2902 2938 3050", "structure_Å": "C1 0.00 0.00 2.22; H2 -1.05 -0.23 2.43; H3 0.44 0.52 3.09; H4 0.59 -0.93 2.22; Si5 0.09 2.20 1.61; Cl6 -1.64 2.63 2.66; Cl7 1.61 2.79 2.94; Si(s) 0.24 0.01 0.17; Ir(s) 0.46 2.35 -0.62"}}, "run_times": ["a search for a fragment's poses with the learned potential PET-MAD (103 atoms): 442 s on 16 vCPUs (Intel Xeon).", "a search for a step's saddles with the learned potential PET-MAD (103 atoms): 1,934 s on 16 vCPUs (AMD EPYC).", "rev-vdW-DF2 search for a saddle and its ends in our DFT code, with the learned potential PET-MAD choosing the steps (103 atoms): 961 s on 16 vCPUs (AMD EPYC).", "rev-vdW-DF2 relaxation of a slab in our DFT code (96 atoms): 55 s on 16 vCPUs (AMD EPYC).", "rev-vdW-DF2 single point on a slab in our DFT code, with a search for lower electronic states, 3 runs (96 to 103 atoms): 29 to 332 s each on 16 vCPUs (AMD EPYC).", "r²SCAN+rVV10 single point on a slab in our DFT code, with a search for lower electronic states, 2 runs (96 to 103 atoms): 116 to 148 s each on 16 vCPUs (AMD EPYC).", "optB88-vdW single point on a slab in our DFT code, with a search for lower electronic states, 2 runs (96 to 103 atoms): 31 to 89 s each on 16 vCPUs (AMD EPYC).", "RPBE single point on a slab in our DFT code, with a search for lower electronic states, 2 runs (96 to 103 atoms): 21 to 50 s each on 16 vCPUs (AMD EPYC, Intel Xeon).", "searches for saddles and their ends with a learned potential, and not DFT (103 atoms): 29 s on one shared H100.", "rev-vdW-DF2 force constants of an adsorbate by finite differences in our DFT code, 2 runs (103 atoms): 713 to 772 s each on 16 vCPUs (AMD EPYC, Intel Xeon)."]}